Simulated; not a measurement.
{"formula": "MnSO4", "space_group": "Pnma", "property": "magnetic ground state among collinear orders", "method": {"name": "r²SCAN+U (U = 1.7 eV on Mn)", "program": "dft", "known_error": "On oxides and halides with a U in our tests, it told rightly whether a magnet has a net moment or is an antiferromagnet in 158 of 184, missed measured ordered moments by 0.3 μB on average, and gave an order to 10 of 11 that really have none. Its competing phases and elements may have used one too. Put on one zero, their energies agreed within 0.13 meV per atom in nine of ten, but about one magnetic run in fifty ended in another state."}, "notes": ["The moments are spins alone, and a site's is that within a sphere whose radius is about 0.4 of its atom's shortest bond.", "In our tests on oxides of divalent Mn or Ni, the gap in r²SCAN with a U was mostly too narrow, by up to 1.8 eV."], "caution": "Some of these results are doubtful; see the notes after them.", "structure": {"cell": {"a": 8.852, "b": 6.98, "c": 4.832}, "sites": [["Mn", "4a", 0, 0, 0], ["S", "4c", 0.1796, 0.25, 0.4838], ["O", "4c", 0.1264, 0.25, 0.7759], ["O", "4c", 0.349, 0.25, 0.4734], ["O", "8d", 0.1272, 0.0747, 0.3469]], "relaxed_in": "r²SCAN+U (U = 1.7 eV on Mn)", "starting_structure": "a calculated one from the Open Quantum Materials Database"}, "values": {"magnetic_order": "antiferromagnetic", "kind_of_order_is_decided_in_this_method": true, "net_moment_μB_per_formula_unit": 0.0, "site_moments_μB": {"Mn": [4.22, -4.22]}, "list_of_orders": [{"order": "the ground state's order (spins opposed in all of the Mn–Mn pairs at 3.49 Å, none at 4.83 Å and none at 5.04 Å)", "energy_meV_per_magnetic_atom": -5.5}, {"order": "spins opposed in all of the Mn–Mn pairs at 3.49 Å, none at 4.83 Å and half at 5.04 Å", "energy_meV_per_magnetic_atom": -4.4}, {"order": "spins opposed in half of the Mn–Mn pairs at 3.49 Å, all at 4.83 Å and half at 5.04 Å", "energy_meV_per_magnetic_atom": -3.8}, {"order": "spins opposed in all of the Mn–Mn pairs at 3.49 Å, none at 4.83 Å and all at 5.04 Å", "energy_meV_per_magnetic_atom": -3.3}, {"order": "parallel spins", "energy_meV_per_magnetic_atom": 0}]}, "ground_state": {"method": "r²SCAN+U", "program": "dft", "energy_above_hull_meV_per_atom": 0}, "notes_on_the_results": {"notes": ["By their coarse meshes of k-points, the list's energies can be several meV off.", "Spins are opposed in all of the Mn–Mn pairs at 3.49 Å and in none at 4.83 Å. The spins form alternating (010) layers, 3.5 Å apart.", "This is the lowest state found from 15 collinear starts. The list's distances and energies, per Mn, are from rougher runs with fewer k-points, on the structure relaxed from parallel spins. With the full k-points, and relaxed only where that promised a gain, this state lies 5.6 meV per Mn below parallel spins. Relaxing this order promised next to no gain, so its structure is the one to which the parallel start relaxed. In rougher runs, whose k-points may differ, another magnetic order has nearly the lowest one's energy, and a gap in r²SCAN+U that is about 0.4 eV narrower. The list leaves out further states, from −2.8 up."]}}